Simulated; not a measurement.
{"film": "amorphous In–Ga oxide (In:Ga = 2:1)", "defect": "one added O", "series": "Added O atoms in amorphous In–Ga oxide (In:Ga = 2:1), from site to site", "method": "Plane-wave PAW DFT in our DFT code, at the one k-point (¼, ¼, ¼) and at the film's own fixed lattice. r²SCAN found the structures, with the middle of a smooth cutoff at 330 eV in the searches and then at 540 eV. HSE06, DD-PBE0 and HISS are single points at those structures, at 510 eV. DD-PBE0 has 1/ε∞ = 0.259 of exact exchange, by the film's calculated ε∞, and HISS is a double range-separated hybrid. An even number of electrons was relaxed without spin, and then tested for a lower magnetic state in r²SCAN, but in the hybrids only at a peroxide's saddles with a narrow gap. \"HSE06, relaxed\" is no single point, but has each structure converged again in HSE06. At each charge DFT relaxed starting structures about the site. Where a first round of those gave a form of the wanted sort, with an even number of electrons, a learned potential proposed more. The lowest form of that sort was taken, which needn't be the lowest in the cell. Where hops were searched, it then settled, step by step, into any lower minimum that it reaches with its charge kept, either over less than 0.2 eV or, if that minimum is no hop away, by a way no higher than its lowest hop. The film wasn't annealed about it. At −2 the added O is an oxide ion like the rest, and is taken to be the one that is left over when all O are matched to the perfect film's sites by the least movement. At 0 two O are bonded, as a peroxide. The first starts lay within about 3.5 Å of the chosen O, and were followed wherever they relaxed to. The charge −1, which has one hole within 4.2 Å of the added O, was searched from their forms. A single hole counts as trapped if two atoms have at least 0.45 of its spin in r²SCAN, by Hirshfeld's moments. r²SCAN tends to spread a hole, and to distort the film too little about it. It may find none where a hybrid would, and the hybrids' single points may bind one too weakly. That, or a missed form, would make the correlation energy U too low. So a hole was also relaxed in HSE06 directly, with the metals pushed back from one O near the defect, and the spin set there. It began from r²SCAN's lowest minimum, or from the form with no hole, and r²SCAN's starts may include its result. In \"HSE06, relaxed\", levels and comparisons between sites take the lower of the two forms, unless that hole went over 4.2 Å away. Where it's over 0.1 eV the lower, those comparisons leave out the other methods' values that involve this charge, as a film's means always do. They leave out those values in every method where HSE06's hole didn't stay at the defect, and r²SCAN's lies over 0.2 eV above one that spread or went elsewhere. A formation energy has the Fermi level at the same method's conduction edge, counts O from ½O₂ at rest, and has Kumagai and Oba's correction for a charge's images. A level (q/q′) is the Fermi level at which those charges' lowest forms tie. Unless they say otherwise, levels are counted from the same method's conduction edge in the perfect cell, with its atoms at rest, so a positive one is in the band. The valence edge is that cell's highest filled level, and a level under it means that the holes would rather be in the band. Two charges' forms may lie at different places, and what is calculated from both then includes the energy of that move. The edges are from a 2×2×2 mesh through Γ. Electrons that spread over more than a quarter of the atoms are the band's, and give no value. Atoms' charges and spins, lengths and harmonic wavenumbers are r²SCAN's, the last with all but the defect's own atoms held. A free energy adds the ideal gases, those atoms' modes and an O₂'s spin states, less the chosen O's three modes for each O of the film that those atoms include or replace, and no other change in the film's vibrations or edges. To see whether the glass itself had relaxed, each of r²SCAN's forms was undone and relaxed, which can miss a gain. A form one hop away wasn't, and may include one. It's the end of a hop that was recorded, and others may end lower. In, Ga and Zn count as bonded to O, F or N within 2.65, 2.35 and 2.5 Å, and to Cl within 0.35 more. Two anions are bonded within 2.1 Å, or 2.3 with Cl. A metal's count of O leaves out an added O₂. Its bond to O is broken or made if it passes that length by 0.15 Å on both sides. Coordinates are in Å from the middle of the defect's anions, or from the O that has most of a lone hole, as are a form's distances to the chosen site and to other forms. The film's change leaves out any atom that is added or taken out, with its bonds.", "film's_making": "The film is modelled by 8 cubic, periodic and stoichiometric cells of 180 atoms, with no surface and no hydrogen of their own. A learned potential cooled each from a melt, at 10 K/ps from 1,900 to 700 K, at no pressure. r²SCAN relaxed the cells to zero pressure, though a cube keeps a shear stress of about 1 GPa, and aged them: it put a vacancy (neutral, and +2) or a proton at each O, or a hydride beside each metal atom, relaxed, undid that and relaxed again, and kept any form that was over 0.04 eV lower with no O–O or metal–metal bond. A wider search can still find lower ones. A sputtered or ALD film isn't made so, and its structure may differ.", "known_errors": "At 30 sites of ten such defects in three compositions, r²SCAN's search was repeated with up to twice the starts and other random shakes. Of their 55 forms, 51 kept their energy within 0.05 eV. The other four differed by 0.3 to 0.5 eV (20 to 35% of r²SCAN's mean gap), two each way, so a search can miss a lower form. In cells four times as large, relaxed again in r²SCAN at the lower cutoff and with no new search, 55 formation energies moved by 0.13 eV, and 39 levels by 0.12 (root mean squares; both about 9% of that gap). Those of charged added O, of two holes and of two trapped electrons moved by up to 0.5. At the same structures, 16 r²SCAN levels differed in VASP by 0.04 eV, and 47 formation energies by 0.08 (root mean squares; 3 and 6% of that gap). From each method's conduction edge, 27 two-electron levels of added O, and of N, F or Cl in an O's place, lay on average 0.60 eV higher in r²SCAN than in the RPA with G₀W₀'s edge, and 0.42 higher in HSE06 (20 and 14% of G₀W₀'s gap). DD-PBE0's and HISS's differed from the RPA's by 2 and 4% of it (root mean squares).", "lab_check": "No energy or level of this defect in an amorphous film was compared with a measurement, so those and their trends with composition are unchecked. We found no sound measured energy of a peroxide of In, Ga or Zn. In crystals, the enthalpies of making Li₂O₂, SrO₂ and BaO₂ from their metals' oxides and O₂ were compared with measured ones, at 298 K and with r²SCAN's harmonic modes. HSE06's were too high by 0.29 eV for each added O (a root mean square; 49% of their size), which misses our bar of 0.2 eV, DD-PBE0's by 49%, HISS's by 41% and r²SCAN's by 27%. HSE06's changes between metals were off by 17% of the measured changes, within our bar of 50%. HSE06's gap of amorphous InGaZnO₄ is 21% under measured ones, and DD-PBE0's and HISS's are 8 to 9% over.", "cell": {"atoms": "In48 Ga24 O108", "side_Å": 13.11, "film's_density_g/cm³": 6.44}, "site": "cell 8, site 142, an O that was chosen at random, apart from its cell's others", "cell's_gap_eV": {"r²SCAN": 1.36, "HSE06": 2.33, "DD-PBE0": 3.1, "HISS": 3.3, "HSE06, relaxed": 2.37}, "calculated_static_permittivity_in_the_correction": 14.8, "charges": [{"charge": "0", "starting_structures": "45", "it_is": "a peroxide ion", "bonds": ["O–O at 1.482 Å"], "its_anions": [{"atom": "O", "its_metals_(and_how_many_O_each_has)": "Ga at 1.86 Å (4 O), In at 2.17 Å (5 O)", "Bader_charge_e": -0.77}, {"atom": "O", "its_metals_(and_how_many_O_each_has)": "In at 2.22 Å (6 O), In at 2.52 Å (7 O)", "Bader_charge_e": -0.67}], "from_the_chosen_site_Å": 0.34, "film's_change": {"furthest_move": "O by 0.55 Å", "move_over_0.5_Å": "1 O", "bonds_broken": "3 In–O"}, "atoms_within_3.5_Å_xyz": "O -0.25 -0.66 -0.22; O 0.25 0.66 0.22; Ga 0.93 -1.71 0.76; In 0.38 1.76 -1.71; O -1.81 1.26 -1.27; In -2.15 -0.84 -1.26; O 1.03 -1.05 2.44; O 2.16 -2.01 -0.61; In -1.17 2.65 0.83; O 1.00 2.52 1.51; O 1.48 0.25 -2.80; Ga 2.61 1.69 0.98; O -2.53 -1.08 1.80; O 2.49 2.04 -0.98; O -1.02 -1.45 -2.87; O -0.09 -3.27 0.94; In 0.61 1.13 3.19", "its_own_atoms'_wavenumbers_cm⁻¹": [869, 650, 397, 311, 256, 191], "formation_energy_eV": {"r²SCAN": 0.86, "HSE06": 0.96, "DD-PBE0": 0.95, "HISS": 0.79, "HSE06, relaxed": 0.91}, "to_add_for_a_free_energy_eV": {"against": "0.2 bar of O₂"}}, {"charge": "−1", "starting_structures": "10, of which 8 trapped their charge on other atoms", "its_anions": [{"atom": "O", "its_metals_(and_how_many_O_each_has)": "In at 2.08 Å (5 O), In at 2.15 Å (6 O), In at 2.25 Å (6 O)", "Bader_charge_e": -1.11, "spin": 0.35}], "atoms_with_at_least_0.1_of_the_hole's_spin": [{"atom": "O", "its_metals_(and_how_many_O_each_has)": "In at 2.21 Å (6 O), In at 2.23 Å (5 O), In at 2.45 Å (6 O), In at 2.61 Å (6 O)", "Bader_charge_e": -0.97, "spin": 0.56, "is_the_defect's_own_atom": false}, {"atom": "O", "its_metals_(and_how_many_O_each_has)": "In at 2.08 Å (5 O), In at 2.15 Å (6 O), In at 2.25 Å (6 O)", "Bader_charge_e": -1.11, "spin": 0.35, "from_the_first_Å": 2.43, "is_the_defect's_own_atom": true}], "from_the_chosen_site_Å": 2.95, "film's_change": {"furthest_move": "O by 1.33 Å", "move_over_0.5_Å": "12 O and 2 In", "bonds_broken": "10 In–O and 2 Ga–O", "bonds_made": "4 In–O and 2 Ga–O"}, "atoms_within_3.5_Å_xyz": "O 0.00 0.00 0.00; In -1.16 1.70 0.31; In -0.33 -1.69 1.29; In 2.08 0.60 0.62; O -0.96 0.50 2.18; Ga -0.20 -1.77 -1.91; O 0.60 -2.58 -0.48; O 1.58 -1.06 1.98; O 2.09 1.70 -1.24; O 1.16 2.33 1.45; O -1.08 2.17 -1.77; O -1.70 -0.88 -2.34; O 1.08 -0.78 -2.80; In 0.63 1.43 -2.84; O -3.16 1.04 -0.05; O 3.29 -0.70 -0.53; Ga -3.13 -0.11 -1.52", "formation_energy_eV": {"r²SCAN": 0.61, "HSE06": 0.65, "DD-PBE0": 0.29, "HISS": -0.08}, "the_hole_as_it_relaxed_in_HSE06_directly,_with_that_method's_lengths_and_spins": {"its_anions": [{"atom": "O", "its_metals_(and_how_many_O_each_has)": "In at 2.06 Å (5 O), In at 2.15 Å (6 O), In at 2.23 Å (6 O)", "spin": 0.31}], "atoms_with_at_least_0.1_of_the_hole's_spin": [{"atom": "O", "its_metals_(and_how_many_O_each_has)": "In at 2.23 Å (6 O), In at 2.24 Å (5 O), In at 2.41 Å (6 O)", "spin": 0.63, "is_the_defect's_own_atom": false}, {"atom": "O", "its_metals_(and_how_many_O_each_has)": "In at 2.06 Å (5 O), In at 2.15 Å (6 O), In at 2.23 Å (6 O)", "spin": 0.31, "from_the_first_Å": 2.37, "is_the_defect's_own_atom": true}], "from_the_chosen_site_Å": 2.96, "from_the_other_charges'_forms_Å": {"0": 3.1, "−2": 0.3}, "film's_change": {"furthest_move": "O by 1.37 Å", "move_over_0.5_Å": "13 O and 3 In", "bonds_broken": "14 In–O and 2 Ga–O", "bonds_made": "4 In–O and 2 Ga–O"}, "formation_energy_eV": {"HSE06, relaxed": 0.57}}}, {"charge": "−2", "starting_structures": "39", "it_is": "an oxide ion", "its_anions": [{"atom": "O", "its_metals_(and_how_many_O_each_has)": "Ga at 1.95 Å (4 O), In at 2.14 Å (6 O), In at 2.19 Å (6 O), In at 2.32 Å (6 O)", "Bader_charge_e": -1.33}], "from_the_chosen_site_Å": 3.11, "film's_change": {"furthest_move": "O by 1.29 Å", "move_over_0.5_Å": "14 O, 5 In and 1 Ga", "bonds_broken": "12 In–O and 5 Ga–O", "bonds_made": "7 In–O and 2 Ga–O"}, "atoms_within_3.5_Å_xyz": "O 0.00 0.00 0.00; Ga -0.13 -1.31 -1.43; In -1.09 1.73 0.62; In -0.35 -1.51 1.55; In 2.06 0.67 0.81; O 0.57 -2.56 -0.27; O -0.98 0.50 2.50; O 1.59 -0.96 2.18; O 1.05 -0.58 -2.62; O -1.15 2.17 -1.52; O -1.75 -0.95 -2.16; O 2.08 1.84 -1.02; O 1.04 2.35 1.65; In 0.61 1.64 -2.62; O -3.11 1.09 0.21; O 3.22 -0.63 -0.36; Ga -3.11 -0.03 -1.29", "its_own_atoms'_wavenumbers_cm⁻¹": [576, 445, 346], "formation_energy_eV": {"r²SCAN": -0.78, "HSE06": -0.99, "DD-PBE0": -1.7, "HISS": -2.23, "HSE06, relaxed": -1.05}, "of_which_the_images'_correction_in_r²SCAN_eV": 0.16, "to_add_for_a_free_energy_eV": {"against": "0.2 bar of O₂"}}], "between_the_charges'_forms_in_r²SCAN_Å": {"0 and −1": 3.1, "0 and −2": 3.3, "−1 and −2": 0.3}, "levels_from_the_conduction_edge_eV": {"(0/−2)": {"r²SCAN": -0.82, "HSE06": -0.98, "DD-PBE0": -1.32, "HISS": -1.51, "HSE06, relaxed": -0.98}, "(0/−1)": {"r²SCAN": -0.25, "HSE06": -0.31, "DD-PBE0": -0.66, "HISS": -0.87, "HSE06, relaxed": -0.34}, "(−1/−2)": {"r²SCAN": -1.38, "HSE06": -1.64, "DD-PBE0": -1.99, "HISS": -2.15, "HSE06, relaxed": -1.62}}, "those_levels_over_the_valence_edge_eV": {"(0/−2)": {"r²SCAN": 0.54, "HSE06": 1.35, "DD-PBE0": 1.78, "HISS": 1.79, "HSE06, relaxed": 1.39}, "(0/−1)": {"r²SCAN": 1.1, "HSE06": 2.01, "DD-PBE0": 2.45, "HISS": 2.43, "HSE06, relaxed": 2.02}, "(−1/−2)": {"r²SCAN": -0.03, "HSE06": 0.68, "DD-PBE0": 1.12, "HISS": 1.14, "HSE06, relaxed": 0.75}}, "correlation_energy_U,_the_second_electron's_level_less_the_first's_eV": {"r²SCAN": -1.13, "HSE06": -1.33, "DD-PBE0": -1.33, "HISS": -1.29, "HSE06, relaxed": -1.27}, "stablest_of_these_charges_at_the_conduction_edge,_before_any_hop": {"r²SCAN": "−2", "HSE06": "−2", "DD-PBE0": "−2", "HISS": "−2", "HSE06, relaxed": "−2"}, "those_methods_agree_on_it": true, "notes": ["At charge −1, relaxing in HSE06 led to another structure, with a move of 0.6 Å, so that has no value.", "At charge −1, the film doesn't go back once the defect is undone, but in r²SCAN stays 0.14 eV over where it began.", "At charge −2, the film doesn't go back once the defect is undone, but in r²SCAN stays 0.14 eV over where it began.", "At charge −1, r²SCAN's search also reached a form that is 0.50 eV lower, but isn't counted, as it traps its charge on other atoms.", "In r²SCAN the level (−1/−2) is under the valence edge, so that charge's holes would rather be in the band."], "note_on_the_runs": "A run of rough relaxations has up to four, with the time of all and the steps of the longest.", "run_times": ["rough r²SCAN relaxations of a search, in our DFT code, 39 runs (180 to 181 atoms): 174 to 1,922 s each on 4 vCPUs (AMD EPYC, Intel Xeon).", "relaxations with a learned potential, and not DFT, 2 runs (181 atoms): 7 to 9 s each on one shared H100.", "r²SCAN relaxation and single point, in our DFT code, 7 runs (180 to 181 atoms): 176 to 915 s each on 8 vCPUs (AMD EPYC, Intel Xeon).", "single points in HSE06, DD-PBE0, HISS, with the search for lower states, in our DFT code, 4 runs (181 atoms): 39 to 123 s each on one H100.", "HSE06 relaxation and single point, in our DFT code, 5 runs (181 atoms): 26 to 80 s each on one H100.", "r²SCAN force constants by finite differences, in our DFT code, 3 runs (180 to 181 atoms): 214 to 563 s each on 8 vCPUs (AMD EPYC).", "the molecule O₂ in each method, in our DFT code (2 atoms): 82 s on one H200.", "rough r²SCAN relaxations of a search, in our DFT code (180 atoms): 48 s on 8 vCPUs (AMD EPYC).", "single points in HSE06, DD-PBE0, HISS, with the search for lower states, in our DFT code (180 atoms): 38 s on one H200.", "HSE06 relaxation and single point, in our DFT code (180 atoms): 20 s on one H200.", "single points in r²SCAN, HSE06, DD-PBE0, HISS, with the search for lower states, in our DFT code (180 atoms): 149 s on one H200.", "single points in HSE06, with the search for lower states, in our DFT code (180 atoms): 36 s on one H200."]}